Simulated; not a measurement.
{"formula": "CdCl2", "space_group": "R-3m", "property": "the cohesive energy, and the share of it that comes from correlation", "method": {"name": "AFQMC on cohesion, starting from the crystal as relaxed in r²SCAN+rVV10", "program": "Our DFT code; VASP 6.6.1", "as_run": ["Our DFT code calculated the energy by auxiliary-field quantum Monte Carlo (AFQMC) for the structure that r²SCAN+rVV10 relaxed, in a supercell of 9 atoms at one k-point, with a basis made from PBEsol's orbitals. VASP carried it to the infinite crystal by the random-phase approximation (RPA) on Hartree–Fock orbitals."], "by_quantity": ["cohesive energy: AFQMC"], "in_general": "Auxiliary-field quantum Monte Carlo (AFQMC), without a constraint, in a supercell of up to 168 electrons, carried to the infinite crystal by Hartree–Fock and the random-phase approximation (RPA). It leaves out vibrations and spin–orbit coupling. Our DFT code does the random walk, with harder atomic datasets than a ground state's, at their own cutoff. VASP gives Hartree–Fock and the RPA. Our own scripts choose the supercells, extrapolate in the basis and the k-mesh, and add the parts.", "caveats": ["The error is judged from tests against measurements, the walk's noise and the supercell's shape."]}, "notes": ["Our DFT code calculated the energy by auxiliary-field quantum Monte Carlo (AFQMC) for the structure that r²SCAN+rVV10 relaxed, in a supercell of 9 atoms at one k-point, with a basis made from PBEsol's orbitals. VASP carried it to the infinite crystal by the random-phase approximation (RPA) on Hartree–Fock orbitals.", "The error is judged from tests against measurements, the walk's noise and the supercell's shape. Much of it cancels between two forms of one formula, whose corrections have differed by about 0.02 eV per atom in our runs. The walk had 254 orbitals, and was carried to a complete basis by walking with more for each electron in a cell of 3 atoms."], "structure": {"cell": {"a": 3.833, "c": 17.451}, "sites": [["Cd", "3a", 0, 0, 0], ["Cl", "6c", 0, 0, 0.2511]], "relaxed_in": "r²SCAN+rVV10", "starting_structure": "a measured one from the Crystallography Open Database"}, "values": {"cohesive_energy_by_AFQMC_in_eV_per_atom": 2.61, "correction_by_AFQMC_to_the_cohesive_energy_in_eV_per_atom": -0.14, "share_of_the_cohesive_energy_that_comes_from_correlation_in_%": 31}, "notes_on_the_results": {"notes": ["Cohesive energy by AFQMC: 2.61 ± 0.06 eV per atom, from free atoms that are calculated in the same way, without zero-point motion.", "r²SCAN+rVV10 itself gives 2.75 eV per atom, so the correction by AFQMC is −0.14 ± 0.06.", "On the same structure, Hartree–Fock gives 1.81 eV per atom, and with the RPA's correlation on its orbitals it gives 2.43. The walk adds 0.18 to that, since the RPA overstates the free atoms' correlation more than the crystal's. So correlation gives 31 ± 1% of the cohesive energy."], "on_the_method": {"uncertainty_of_the_calculation": {"cohesive energy": "0.06 eV per atom"}}}, "run_times": {"this_calculation": ["Our DFT code, PBEsol ground state (3 atoms, 48 k-points): 1 s on 4 vCPUs (AMD EPYC).", "Our DFT code, free-projection AFQMC energy with its PBEsol orbitals (9 atoms, 1 k-point, 78 correlated electrons, 254 orbitals, statistical error of 0.8 meV per atom): 21 min on 32 vCPUs (AMD EPYC).", "Our DFT code, free-projection AFQMC energy with its PBEsol orbitals, 3 runs (3 atoms, 1 k-point, 26 correlated electrons): from 94 s (85 orbitals, statistical error of 1.5 meV per atom) to 24 min (299 orbitals, statistical error of 1.3 meV per atom) on 16 vCPUs (AMD EPYC), summing to 31 min."]}}